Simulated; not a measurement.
{"formula": "La8RuRh5", "space_group": "I-4", "property": "Mössbauer parameters", "of": {"nucleus": "99Ru"}, "method": {"name": "r²SCAN", "program": "dft", "known_error": "In our tests its isomer shifts missed 11 measured ones by 0.06 mm/s on average, of a range of 1.9."}, "notes": ["The parameters are for atoms at rest. Velocities are for the γ ray of 89.4 keV. The coupling is eQVzz, for the excited level's tabulated quadrupole moment Q of +231 mb (Stone, IAEA, INDC(NDS)-0833, 2021).", "The isomer shift is against Ru metal, from the density at the nucleus by a straight line that is fitted to the measured shifts of 11 sites. Four of those are complex ions, which we calculated in salts of our own choice. We haven't compared this nucleus's calculated couplings with measured ones."], "values": {"sites": {"Ru": {"isomer_shift_mm_per_s": 0.18, "quadrupole_coupling_mm_per_s": -0.82, "Vzz_1e21_V_per_m2": -10.6, "asymmetry": 0, "Vzz_axis": "along c"}}}, "structure": {"cell": {"a": 8.95, "c": 9.032}, "sites": [["La", "8g", 0.0517, 0.2993, 0.9295], ["La", "8g", 0.0533, 0.1958, 0.321], ["Ru", "2a", 0, 0, 0], ["Rh", "2c", 0, 0.5, 0.25], ["Rh", "8g", 0.1209, 0.2478, 0.6235]], "relaxed_in": "r²SCAN", "starting_structure": "a calculated one from the Alexandria database"}, "ground_state": {"method": "r²SCAN", "program": "dft", "energy_above_hull_meV_per_atom": 22, "magnetic_order": "none"}, "notes_on_the_results": {"notes": ["By Löwdin's projections, Ru's d orbitals hold 7.61 electrons, and dxy + dx²−y² − (dxz + dyz)/2 − dz² is −0.05, with z along the axis of Vzz. These counts move charge from anions to cations, so they compare only between sites with like neighbours, and to about 0.03 electron. A positive imbalance makes Vzz more positive, but uneven p orbitals, which aren't counted, often outweigh it."]}, "run_times": {"this_property": ["r²SCAN single point with electric field gradients, 2 runs (14 atoms): 21 s (256 k-points) and 36 s (500 k-points) on 16 vCPUs (AMD EPYC).", "r²SCAN single point (14 atoms, 256 k-points): 26 s on 16 vCPUs (AMD EPYC).", "Together these used 22 vCPU-minutes."]}}